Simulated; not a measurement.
{"formula": "YScAg6", "space_group": "C2/m", "property": "optical response and colour of a metal", "method": {"name": "r²SCAN", "program": "dft", "known_error": "In our tests on 21 metals, its reflectance near 633 nm missed the measured one by 4 percentage points in the median, but by 19 to 28 in copper, TiN and AuAl₂, and in an earlier test by 38 in VN."}, "notes": ["The spectrum is that of independent particles, without local fields or spin–orbit coupling. The free electrons' damping isn't calculated, but taken as 0.1 eV. The transitions between bands are smeared by 0.1 eV, and their lifetimes, which would smooth peaks and dips, are left out.", "A reflectance is a flat surface's at normal incidence, and the colour is that of its mirror reflection in daylight. They and ε are means over polarisations. The film is free-standing and has that mean ε, and the sunlight is AM1.5G. The sphere is far smaller than the wavelength, and a value for a range is a mean over photon energy.", "r²SCAN puts the filled d bands of Ag too high, so any transitions from them begin too low, in a true metal by some tenths of an eV.", "The lowest plasmon is taken as the first energy at which ε₁ rises through zero with an ε₂ under 2, or under 5 if that zero is sharp. The strongest peak of energy loss can lie far higher. Over 8 eV ε₁ often grazes zero, so the plasmon can be many eV wide, and another zero could have counted. Its energy hasn't been tested against measurement."], "values": {"unscreened_plasma_energy_of_free_electrons_eV": 4.66, "least_unscreened_plasma_energy_over_polarisations_eV": 3.68, "polarisation_of_plasmon_and_onset": "in the direction in which the crystal conducts best", "lowest_plasmon_eV": 10.02, "interband_onset_eV": null, "reflectance_percent": {"450 nm": 42, "550 nm": 50, "633 nm": 56, "650 nm": 57}, "permittivity_at_633_nm": {"ε1": -3.5, "ε2": 11}, "interband_ε2": {"0.5 eV": 73, "0.75 eV": 47, "1 eV": 30, "1.25 eV": 13, "1.5 eV": 10, "2 eV": 10, "3 eV": 9.7, "5 eV": 7.2}, "plasmonic_quality_−ε1/ε2_at_633_nm": 0.32, "colour_CIELAB": {"L*": 76, "a*": 3, "b*": 8, "C*": 9}, "sunlight_absorbed_by_an_opaque_piece_percent": 39, "daylight_through_a_10_nm_film_percent": 41, "width_of_hyperbolic_range_eV": 0.0, "absorption_of_a_small_sphere_in_water_um2_per_um3": {"400 to 700 nm": 25, "700 to 1350 nm": 6.3}, "mean_interband_ε2_from_800_to_2500_nm": 31}, "structure": {"cell": {"a": 9.284, "b": 4.318, "c": 8.595, "beta": 117.45}, "sites": [["Y", "2a", 0, 0, 0], ["Sc", "2c", 0, 0, 0.5], ["Ag", "4i", 0.2467, 0, 0.8637], ["Ag", "4i", 0.2523, 0, 0.3834], ["Ag", "4i", 0.4956, 0, 0.2557]], "relaxed_in": "r²SCAN", "starting_structure": "a calculated one from the Alexandria database"}, "ground_state": {"method": "r²SCAN", "program": "dft", "energy_above_hull_meV_per_atom": 57, "magnetic_order": "none"}, "notes_on_the_results": {"notes": ["The free electrons' plasma energy is 4.66 eV (5.2 along b, 5.0 along c and 3.7 perpendicular to the bc plane). The plasmon is given for light polarised in the direction in which the crystal conducts best. That polarisation's ε₁ first rises through zero at 3.56 eV, but with an ε₂ of 6.1 that is too damped to count as a plasmon. The lowest zero that is sharp, or has little loss, is the plasmon at 10.02 eV.", "For light polarised in the direction in which the crystal conducts best, the ε₂ of the transitions between bands is already over 1 at 0.3 eV, the lowest energy that is looked at, so no onset is given. A clear window, in which it stays under 1 just above the plasmon, is looked for only where the plasmon lies under 5 eV.", "At 633 nm, by axis, ε is −7.9 + 9.2i along c, −7.7 + 9.5i along b and 5.2 + 14i perpendicular to the bc plane. Depending on the polarisation, the reflectance runs from 43 to 64%, a contrast of 21 points.", "The absorption of a small sphere of it in water has no strong, clear peak between 0.5 and 5 eV, but rises to 69 μm² per μm³ by 5 eV. The sphere's plasmon needs ε₁ near −3.5 and a small ε₂.", "From 1.37 eV to 4.38 eV, ε₁ is negative for one polarisation and positive for another, and that is the widest of several such stretches. But to count as hyperbolic it has to be larger in size than ε₂ in both, and no such range is 0.05 eV wide. Within that stretch it comes nearest at 1.68 eV, where ε is −11 + 11i along c and 6.0 + 12i perpendicular to the bc plane."]}, "run_times": {"this_property": ["r²SCAN single point with independent-particle optics (8 atoms, 400 k-points, 200-point k-mesh for the optics, 125 bands, k·p interpolation between the k-points): 1.8 min on 4 vCPUs (AMD EPYC)."]}}